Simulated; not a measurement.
{"formula": "HfMoGe", "space_group": "Pnma", "property": "plasma frequency and Fermi velocity", "method": {"name": "r²SCAN", "program": "The DFT code and BoltzTraP2 26.3.1", "known_error": "In our tests on 28 metals, its plasma frequencies missed the measured ones by 13% in the median and were mostly too high, most of all in the magnets Fe and FeSn, at 1.7 and 2.6 times the measured."}, "notes": ["BoltzTraP2 interpolated the bands from 450 irreducible k-points. The sums over the Fermi surface are at 300 K, without spin–orbit coupling. The plasma frequency is Drude's, unscreened. All electrons are taken to have one mean free path λ, which isn't calculated. Correlations that make electrons heavier are left out."], "structure": {"cell": {"a": 6.971, "b": 3.535, "c": 8.313}, "sites": [["Hf", "4c", 0.0492, 0.25, 0.1669], ["Mo", "4c", 0.1316, 0.25, 0.5619], ["Ge", "4c", 0.2515, 0.25, 0.8618]], "relaxed_in": "r²SCAN", "starting_structure": "a calculated one from the Materials Project"}, "values": {"plasma_frequency_eV": 2.99, "rms_fermi_velocity_1e5_m_per_s": 4.05, "resistivity_times_mean_free_path_1e-16_ohm_m2": 23.9, "lowest_plasma_frequency_eV": 2.66, "highest_plasma_frequency_eV": 3.17, "resistivity_times_mean_free_path_along_best_axis_1e-16_ohm_m2": 21.9, "resistivity_times_mean_free_path_along_worst_axis_1e-16_ohm_m2": 28.5}, "ground_state": {"method": "r²SCAN", "program": "dft", "energy_above_hull_meV_per_atom": 0, "magnetic_order": "none"}, "notes_on_the_results": {"notes": ["The plasma frequency is 3.17 eV along c, 3.10 along a and 2.66 along b, with a root mean square of 2.99.", "The resistivity times λ is 21.9 × 10⁻¹⁶ Ω m² along c, 22.2 along a and 28.5 along b, with a harmonic mean of 23.9."]}, "run_times": {"this_property": ["r²SCAN single point with band energies, 5 runs (12 atoms, 216 k-points): from 11 s (bands at 180 k-points) to 20 s (bands at 320 k-points) on 16 vCPUs, summing to 81 s.", "BoltzTraP2, band interpolation and Boltzmann transport, 3 runs (12 atoms): from 4 s (6 bands, 75 irreducible k-points) to 5 s (7 bands, 450 irreducible k-points) on 4 vCPUs (AMD EPYC), summing to 13 s.", "Together these used 22 vCPU-minutes."]}}